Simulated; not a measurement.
{"formula": "C12H30N2O14", "space_group": "P-1", "property": "electric field gradients and quadrupole couplings", "method": {"name": "r²SCAN+rVV10", "program": "dft", "known_error": "In our tests on 74 crystals, 83 quadrupole couplings of various elements lay typically 10% from the measured ones, and within 25% four times in five, though small ones can be far off."}, "notes": ["The gradients are for atoms at rest. Vzz is the tensor's principal value of largest size. A coupling is the size of eQVzz/h, for the isotope's tabulated quadrupole moment Q (Stone, IAEA, INDC(NDS)-0833, 2021). A site's number counts its element's sites in the structure's order.", "Our tests had no ²H, and no ¹⁴N in a molecule. Where water or a CH₃, NH₃ or NH₄ group turns, a measured coupling is an average, and can be far smaller.", "The remaining notes are on the crystal's structure and ground state.", "In a crystal of molecules, the gap in r²SCAN+rVV10 was typically 35 to 45% narrower than by G₀W₀ in our tests."], "caution": "Some of these results are doubtful; see the notes after them.", "values": {"sites": {"C1": {"Vzz_1e21_V_per_m2": 3.79, "asymmetry": 0.16}, "C2": {"Vzz_1e21_V_per_m2": 4.25, "asymmetry": 0.12}, "C3": {"Vzz_1e21_V_per_m2": 3.68, "asymmetry": 0.14}, "C4": {"Vzz_1e21_V_per_m2": 4.19, "asymmetry": 0.14}, "C5": {"Vzz_1e21_V_per_m2": 3.95, "asymmetry": 0.09}, "C6": {"Vzz_1e21_V_per_m2": 4.16, "asymmetry": 0.22}, "H1": {"Vzz_1e21_V_per_m2": 2.61, "asymmetry": 0.07, "isotope": "2H", "quadrupole_coupling_size_MHz": 0.18, "highest_NQR_line_MHz": 0.139}, "H2": {"Vzz_1e21_V_per_m2": 2.55, "asymmetry": 0.08, "isotope": "2H", "quadrupole_coupling_size_MHz": 0.176, "highest_NQR_line_MHz": 0.135}, "H3": {"Vzz_1e21_V_per_m2": 2.6, "asymmetry": 0.07, "isotope": "2H", "quadrupole_coupling_size_MHz": 0.18, "highest_NQR_line_MHz": 0.138}, "H4": {"Vzz_1e21_V_per_m2": 2.62, "asymmetry": 0.09, "isotope": "2H", "quadrupole_coupling_size_MHz": 0.181, "highest_NQR_line_MHz": 0.14}, "H5": {"Vzz_1e21_V_per_m2": 2.65, "asymmetry": 0.07, "isotope": "2H", "quadrupole_coupling_size_MHz": 0.183, "highest_NQR_line_MHz": 0.141}, "H6": {"Vzz_1e21_V_per_m2": 2.63, "asymmetry": 0.07, "isotope": "2H", "quadrupole_coupling_size_MHz": 0.182, "highest_NQR_line_MHz": 0.14}, "H7": {"Vzz_1e21_V_per_m2": 2.6, "asymmetry": 0.07, "isotope": "2H", "quadrupole_coupling_size_MHz": 0.18, "highest_NQR_line_MHz": 0.138}, "H8": {"Vzz_1e21_V_per_m2": 2.6, "asymmetry": 0.07, "isotope": "2H", "quadrupole_coupling_size_MHz": 0.18, "highest_NQR_line_MHz": 0.138}, "H9": {"Vzz_1e21_V_per_m2": 2.61, "asymmetry": 0.09, "isotope": "2H", "quadrupole_coupling_size_MHz": 0.181, "highest_NQR_line_MHz": 0.139}, "H10": {"Vzz_1e21_V_per_m2": 2.53, "asymmetry": 0.07, "isotope": "2H", "quadrupole_coupling_size_MHz": 0.175, "highest_NQR_line_MHz": 0.134}, "H11": {"Vzz_1e21_V_per_m2": 3.45, "asymmetry": 0.11, "isotope": "2H", "quadrupole_coupling_size_MHz": 0.239, "highest_NQR_line_MHz": 0.186}, "H12": {"Vzz_1e21_V_per_m2": 2.62, "asymmetry": 0.08, "isotope": "2H", "quadrupole_coupling_size_MHz": 0.181, "highest_NQR_line_MHz": 0.139}, "H13": {"Vzz_1e21_V_per_m2": 3.31, "asymmetry": 0.11, "isotope": "2H", "quadrupole_coupling_size_MHz": 0.229, "highest_NQR_line_MHz": 0.178}, "H14": {"Vzz_1e21_V_per_m2": 2.62, "asymmetry": 0.08, "isotope": "2H", "quadrupole_coupling_size_MHz": 0.181, "highest_NQR_line_MHz": 0.14}, "H15": {"Vzz_1e21_V_per_m2": 1.17, "asymmetry": 0.46, "isotope": "2H", "quadrupole_coupling_size_MHz": 0.081, "highest_NQR_line_MHz": 0.07}, "O1": {"Vzz_1e21_V_per_m2": -18.9, "asymmetry": 0.88, "isotope": "17O", "quadrupole_coupling_size_MHz": 11.7, "highest_NQR_line_MHz": 3.16}, "O2": {"Vzz_1e21_V_per_m2": -19.2, "asymmetry": 0.79, "isotope": "17O", "quadrupole_coupling_size_MHz": 11.9, "highest_NQR_line_MHz": 3.26}, "O3": {"Vzz_1e21_V_per_m2": -21.3, "asymmetry": 0.89, "isotope": "17O", "quadrupole_coupling_size_MHz": 13.2, "highest_NQR_line_MHz": 3.54}, "O4": {"Vzz_1e21_V_per_m2": -13.1, "asymmetry": 0.73, "isotope": "17O", "quadrupole_coupling_size_MHz": 8.13, "highest_NQR_line_MHz": 2.25}, "O5": {"Vzz_1e21_V_per_m2": 21.8, "asymmetry": 0.19, "isotope": "17O", "quadrupole_coupling_size_MHz": 13.5, "highest_NQR_line_MHz": 4.03}, "O6": {"Vzz_1e21_V_per_m2": -19.0, "asymmetry": 0.8, "isotope": "17O", "quadrupole_coupling_size_MHz": 11.7, "highest_NQR_line_MHz": 3.21}, "O7": {"Vzz_1e21_V_per_m2": -21.0, "asymmetry": 0.93, "isotope": "17O", "quadrupole_coupling_size_MHz": 13.0, "highest_NQR_line_MHz": 3.48}, "N": {"Vzz_1e21_V_per_m2": 1.74, "asymmetry": 0.06, "Vzz_axis": "towards a neighbouring O", "isotope": "14N", "quadrupole_coupling_size_MHz": 0.858, "highest_NQR_line_MHz": 0.657}}}, "structure": {"cell": {"a": 7.291, "b": 7.565, "c": 9.474, "alpha": 73.29, "beta": 69.88, "gamma": 87.57}, "sites": [["C", "2i", 0.03, 0.1108, 0.2609], ["C", "2i", 0.0404, 0.726, 0.6798], ["C", "2i", 0.0763, 0.1314, 0.8084], ["C", "2i", 0.2507, 0.2019, 0.8306], ["C", "2i", 0.2556, 0.648, 0.4576], ["C", "2i", 0.4086, 0.726, 0.2988], ["H", "2i", 0.0548, 0.875, 0.0886], ["H", "2i", 0.0582, 0.0007, 0.3544], ["H", "2i", 0.0516, 0.2271, 0.7054], ["H", "2i", 0.0794, 0.3315, 0.3419], ["H", "2i", 0.0844, 0.6191, 0.7658], ["H", "2i", 0.1264, 0.6, 0.441], ["H", "2i", 0.1683, 0.1524, 0.1616], ["H", "2i", 0.2179, 0.3263, 0.8698], ["H", "2i", 0.2931, 0.0962, 0.9183], ["H", "2i", 0.308, 0.5294, 0.5289], ["H", "2i", 0.3108, 0.0148, 0.4735], ["H", "2i", 0.3664, 0.8567, 0.2344], ["H", "2i", 0.3743, 0.1611, 0.5399], ["H", "2i", 0.4243, 0.6277, 0.2311], ["H", "2i", 0.4888, 0.2495, 0.3079], ["O", "2i", 0.1144, 0.9547, 0.7846], ["O", "2i", 0.2024, 0.7869, 0.5359], ["O", "2i", 0.2687, 0.5725, 0.0365], ["O", "2i", 0.3462, 0.1462, 0.4495], ["O", "2i", 0.4113, 0.6458, 0.7844], ["O", "2i", 0.4094, 0.2444, 0.6838], ["O", "2i", 0.4684, 0.8178, 0.9176], ["N", "2i", 0.3816, 0.6818, 0.9205]], "relaxed_in": "r²SCAN+rVV10", "starting_structure": "a measured one from the Crystallography Open Database"}, "ground_state": {"method": "r²SCAN+rVV10", "program": "dft", "energy_above_hull_meV_per_atom": 354, "magnetic_order": "none"}, "notes_on_the_results": {"notes": ["By Löwdin's projections, N's p orbital along the axis of Vzz holds 0.98 electrons, and the two across it 1.07 each on average. These counts move charge from anions to cations, so they compare only between sites with like neighbours, and to about 0.03 electron. In our tests an imbalance of under 0.2 electron followed the gradient poorly.", "Where the asymmetry is near 1, Vzz's sign and axis say little.", "The remaining notes are on the crystal's structure and ground state.", "Its volume ends 7% smaller than in the measured structure from which it began. The calculation leaves out thermal and zero-point expansion."]}, "run_times": {"this_property": ["r²SCAN+rVV10 single point with electric field gradients (58 atoms, 96 k-points): 20 s on 16 vCPUs (AMD EPYC).", "r²SCAN+rVV10 single point (58 atoms, 96 k-points): 35 s on 16 vCPUs (AMD EPYC).", "Together these used 15 vCPU-minutes."]}}